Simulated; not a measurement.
{"formula": "Ti3Sb2(PO4)6", "space_group": "R3", "property": "refractive index and optical absorption", "method": {"name": "r²SCAN by independent particles, moved to HSE06's gap, without excitons, local fields, phonons or spin–orbit coupling", "program": "dft", "known_error": "In our tests on 54 crystals with direct gaps over 1.2 eV, it missed the refractive index measured below the gap by 3% on average, while Abbe numbers were about a quarter too high, and absorption near the edge was often only half the measured."}, "notes": ["If p, d or f levels of Sb form a band edge, spin–orbit coupling mixes them, which can brighten a weak or forbidden transition, though not one that parity forbids.", "The onsets share the error of HSE06's gap. In our tests on 25 oxides of early transition metals to which it gave 2 to 4 eV, HSE06 missed the measured gap, mostly an edge of absorption, by 0.4 eV on average, and was usually too wide.", "Coordinates of k are in the reciprocal axes of the conventional cell.", "The remaining notes are on the crystal's structure and ground state.", "The gap in r²SCAN is typically 20 to 30% too narrow, by our tests."], "values": {"refractive_index_at_long_wavelengths": 1.87, "electronic_permittivity": 3.48, "refractive_index_at_589_nm": 1.92, "refractive_index_at_589_nm_by_polarisation": {"across c": 1.93, "along c": 1.9}, "birefringence_at_long_wavelengths": 0.02, "birefringence_at_589_nm": 0.026, "abbe_number": 22, "onset_of_direct_absorption_at_1_per_μm_eV": 3.86, "onset_above_band_gap_eV": 0.01, "onset_of_direct_absorption_at_10_per_μm_eV": 4.43, "direct_absorption_at_589_nm_per_μm": 0, "efficiency_of_an_ideal_solar_cell_0.5_μm_thick_by_direct_absorption_percent": 0.1}, "structure": {"cell": {"a": 8.398, "c": 22.856}, "sites": [["Ti", "3a", 0, 0, 0], ["Ti", "3a", 0, 0, 0.2062], ["Ti", "3a", 0, 0, 0.5249], ["Sb", "3a", 0, 0, 0.3751], ["Sb", "3a", 0, 0, 0.8193], ["P", "9b", -0.0024, 0.3554, 0.9469], ["P", "9b", 0.0156, 0.7242, 0.1049], ["O", "9b", 0.0008, 0.4543, 0.0015], ["O", "9b", 0.0162, 0.8365, 0.4447], ["O", "9b", 0.052, 0.833, 0.049], ["O", "9b", 0.0502, 0.8427, 0.158], ["O", "9b", 0.0718, 0.8494, 0.7713], ["O", "9b", 0.1546, 0.4748, 0.2312], ["O", "9b", 0.1817, 0.4565, 0.621], ["O", "9b", 0.1874, 0.4502, 0.9174]], "relaxed_in": "r²SCAN", "starting_structure": "a calculated one from the Alexandria database"}, "ground_state": {"method": "r²SCAN", "program": "dft", "energy_above_hull_meV_per_atom": 70, "magnetic_order": "none"}, "notes_on_the_results": {"notes": ["Every transition is moved up by 1.08 eV, which makes the least direct gap 3.86 eV, as in HSE06. That is also its band gap.", "The transition across r²SCAN's least direct gap, at the zone-boundary point k = (0, 0.5, 1), is weak: its Kane energy 2|p|²/m is 0.09 eV, as a mean over polarisations (0.10 across c and 0.07 along c). The first transition at that point whose mean Kane energy is 1 eV or more lies 2.23 eV higher.", "Up to 11 eV, the mean ε₂, smoothed by 0.1 eV, has 5 peaks, of which the lowest in energy and the most prominent are 2.3 at 4.6 eV, 3.8 at 6.1 eV, 2.8 at 6.7 eV and 2.8 at 8.3 eV."]}, "run_times": {"this_property": ["HSE06 single point with band energies (35 atoms, 25 k-points, bands at 3 k-points): 60 s on 16 vCPUs (AMD EPYC).", "r²SCAN single point with independent-particle optics (35 atoms, 50 k-points, 236 bands, k·p interpolation between the k-points): 36 s on 16 vCPUs (AMD EPYC).", "r²SCAN single point with independent-particle optics (35 atoms, 50 k-points, 1 k-point for the optics, 69 empty bands): 24 s on 16 vCPUs (AMD EPYC).", "Together these used 32 vCPU-minutes."]}}